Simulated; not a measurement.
{"formula": "LaMgAgAl", "space_group": "F-43m", "property": "Bader charges", "method": {"name": "r²SCAN, with Bader's analysis of the density", "program": "our DFT code", "known_error": "In our tests on over 100 crystals, our DFT code's and VASP's mean charges of an element differed by 0.01 e in the median, and by about 0.3 e at most, in perchlorates, where our DFT code's match a calculation with all the electrons."}, "notes": ["A Bader charge is not an oxidation state: in a salt it's usually smaller, and in an alloy it also counts how the atoms share the space.", "Our own script averages the atoms' charges, and gives any maximum of the density on a bond between two like atoms of a non-metal or metalloid to those atoms.", "Electrons between the atoms, as in an electride, count as an atom's unless the density has a maximum there."], "structure": {"cell": {"a": 7.204}, "sites": [["La", "4a", 0, 0, 0], ["Mg", "4b", 0.5, 0.5, 0.5], ["Ag", "4c", 0.25, 0.25, 0.25], ["Al", "4d", 0.75, 0.75, 0.75]], "relaxed_in": "r²SCAN", "starting_structure": "a calculated one from the Alexandria database"}, "values": {"mean_charges_e": {"La": 1.18, "Mg": 1.45, "Ag": -1.26, "Al": -1.37}, "mean_basin_volumes_Å3": {"La": 23.5, "Mg": 7.9, "Ag": 29.7, "Al": 32.4}}, "ground_state": {"method": "r²SCAN", "program": "our DFT code", "energy_above_hull_meV_per_atom": 76, "magnetic_order": "none"}, "run_times": {"this_property": ["Our DFT code, r²SCAN single point with Bader charges (4 atoms, 13×13×13 k-mesh): 11 s on 4 vCPUs (AMD EPYC)."]}}